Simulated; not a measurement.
{"formula": "RbYCu2Sb2", "space_group": "P-3m1", "property": "electric field gradients and quadrupole couplings", "method": {"name": "r²SCAN+rVV10", "program": "dft", "known_error": "In our tests on 74 crystals, 83 quadrupole couplings of various elements lay typically 10% from the measured ones, and within 25% four times in five, though small ones can be far off."}, "notes": ["The gradients are for atoms at rest. Vzz is the tensor's principal value of largest size. A coupling is the size of eQVzz/h, for the isotope's tabulated quadrupole moment Q (Stone, IAEA, INDC(NDS)-0833, 2021).", "Spin–orbit coupling is left out, which can move the gradients at and beside Sb. In our tests it moved some heavy elements' by next to nothing, and Bi's in Bi₂Se₃ by over half."], "caution": "Some of these results are doubtful; see the notes after them.", "values": {"sites": {"Rb": {"Vzz_1e21_V_per_m2": -3.97, "asymmetry": 0.0, "isotope": "87Rb", "quadrupole_coupling_size_MHz": 12.8, "highest_NQR_line_MHz": 6.4}, "Y": {"Vzz_1e21_V_per_m2": 0.34, "asymmetry": 0.0}, "Cu": {"Vzz_1e21_V_per_m2": 5.9, "asymmetry": 0.0, "Vzz_axis": "along c", "isotope": "63Cu", "quadrupole_coupling_size_MHz": 31.4, "highest_NQR_line_MHz": 15.7}, "Sb": {"Vzz_1e21_V_per_m2": -8.47, "asymmetry": 0.0, "isotope": "121Sb", "quadrupole_coupling_size_MHz": 111, "highest_NQR_line_MHz": 33.4}}}, "structure": {"cell": {"a": 4.409, "c": 9.337}, "sites": [["Rb", "1a", 0, 0, 0], ["Y", "1b", 0, 0, 0.5], ["Cu", "2d", "1/3", "2/3", 0.3174], ["Sb", "2d", "1/3", "2/3", 0.7097]], "relaxed_in": "r²SCAN+rVV10", "starting_structure": "a calculated one from the Alexandria database"}, "ground_state": {"method": "r²SCAN+rVV10", "program": "dft", "energy_above_hull_meV_per_atom": 8, "magnetic_order": "none"}, "notes_on_the_results": {"notes": ["By Löwdin's projections, Cu's d orbitals hold 9.78 electrons, and dxy + dx²−y² − (dxz + dyz)/2 − dz² is −0.07, with z along the axis of Vzz. These counts move charge from anions to cations, so they compare only between sites with like neighbours, and to about 0.03 electron. A positive imbalance makes Vzz more positive, but uneven p orbitals, which aren't counted, often outweigh it.", "At Rb, Y and Sb, a coarser mesh of k-points may change the gradient by up to a quarter, or by 0.04 × 10²¹ V/m² where it is small."]}, "run_times": {"this_property": ["r²SCAN+rVV10 single point with electric field gradients, 2 runs (6 atoms): 12 s (1,575 k-points) and 17 s (3,087 k-points) on 16 vCPUs (Intel Xeon).", "r²SCAN+rVV10 single point (6 atoms, 576 k-points): 29 s on 4 vCPUs (Intel Xeon).", "Together these used 9.7 vCPU-minutes."]}}